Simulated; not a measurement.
{"formula": "BaCO3", "space_group": "Pmmn", "property": "band gap under pressure", "method": {"name": "r²SCAN, from cells of slightly less and more volume with the shape and atoms relaxed, at 0 K", "program": "dft", "known_error": "In our tests of r²SCAN on nine mostly stiff crystals without moments, the gap's dE/d ln V was on average 1.0 eV from the measured one and its dE/dP 7 meV per GPa, though a soft crystal's error per GPa can be many times that."}, "notes": ["The remaining notes are on the crystal's structure and ground state.", "The gap in r²SCAN is typically 20 to 30% too narrow, by our tests."], "structure": {"origin_choice": 2, "cell": {"a": 5.188, "b": 5.539, "c": 4.627}, "sites": [["Ba", "2a", 0.25, 0.25, 0.1226], ["C", "2b", 0.25, 0.75, 0.4952], ["O", "2b", 0.25, 0.75, 0.216], ["O", "4e", 0.25, 0.5486, 0.6342]], "relaxed_in": "r²SCAN", "starting_structure": "a calculated one from the Materials Cloud three-dimensional crystals database, as copied in the data set Massive Atomic Diversity"}, "values": {"gap_slope_with_pressure_meV_per_GPa": 20.5, "gap_slope_with_log_volume_eV": -1.28, "least_direct_gap_slope_with_log_volume_eV": -1.88, "hydrostatic_bulk_modulus_GPa": 62.7}, "measured": ["Measured on BaCO3 (Pnma): bulk modulus 48 GPa (powder, high-pressure X-ray diffraction).", "Measured on BaCO3 (witherite, Pnma): bulk modulus 50 GPa (diamond-anvil direct volume measurement).", "Measured on BaCO3 (Pnma): bulk modulus 50.4 GPa (high-pressure X-ray diffraction)."], "ground_state": {"method": "r²SCAN", "program": "dft", "energy_above_hull_meV_per_atom": 47, "band_gap_eV": 5.22, "magnetic_order": "none"}, "notes_on_the_results": {"notes": ["With 2% less and more volume (steps of 0.02 in ln V), and the shape and atoms relaxed, the pressure changes by +1.33 and −1.17 GPa, which is a bulk modulus of 62.7 GPa. Each 1% of volume changes a by 0.63%, b by 0.16% and c by 0.21%.", "The r²SCAN gap changes by +25 meV when squeezed and by −26 meV when stretched, so dE/d ln V is −1.28 eV and dE/dP is 20.5 meV per GPa.", "The least direct gap changes by +36 meV when squeezed and by −39 meV when stretched, so its dE/d ln V is −1.88 eV and its dE/dP is 29.9 meV per GPa.", "The remaining notes are on the crystal's structure and ground state.", "The crystal lies 47 meV per atom above another structure of this formula, a measured one (COD 9013804) in space group Pnma."]}, "run_times": {"this_property": ["r²SCAN relaxation in a fixed cell, 6 runs (10 atoms, 300 k-points): from 7 s (2 steps) to 11 s (5 steps) on 16 vCPUs (AMD EPYC), summing to 50 s.", "r²SCAN single point with band energies, 3 runs (10 atoms, 72 k-points): from 10 s (bands at 38 k-points) to 12 s (bands at 69 k-points) on 4 vCPUs (AMD EPYC), summing to 34 s.", "Together these used 16 vCPU-minutes."]}}